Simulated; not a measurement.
{"material": "YScO₃/LaAl₀.₂₅Sc₀.₇₅O₃ on PbTiO₃(001)", "family": "junctions of perovskite oxides", "design": {"substrate": "PbTiO3", "face": "001", "first": "YScO3", "second": "LaAl0.25Sc0.75O3"}, "junction": "YScO₃/LaAl₀.₂₅Sc₀.₇₅O₃ on PbTiO₃(001)", "structure": "perovskite", "substrate": "PbTiO₃", "face": "(001)", "method": {"program": "dft", "version": "0.2.0 for most permittivities and relaxations of superlattices", "settings": "PAW at 520 eV. Each layer is relaxed in r²SCAN as a strained bulk crystal. Its band edges are those of a dielectric-dependent hybrid, which is PBE0 with its share of exact exchange set once to the inverse of the layer's electronic permittivity in r²SCAN. r²SCAN adds the shifts from a finer k-mesh and from spin–orbit coupling. The potentials at the atoms of an r²SCAN superlattice line up the two layers, whose middles are held while the interfaces relax, and the barriers are the mean of its two interfaces'."}, "check_against_measurements": {"summary": "The barrier for holes was compared with five measured junctions (Schafranek et al., 2011; Treske et al., 2015; Baniecki et al., 2017; Kim et al., 2019; Hoffmann et al., 2026), which are too few for a verdict. Two of the five are photoemission values that their authors think 0.3 and 0.4 eV too small, and two more junctions were left out since laboratories disagree. Its mean error was 0.58 eV in a value, more than the measured values' mean size of 0.34 eV, and 0.43 eV in a change between two junctions, which beats predicting no change (0.73 eV) only through one of the five. Two barriers calculated as 1.1 eV were measured as 0.16 and 0.30 eV, and one calculated as −0.54 eV as 0.15 eV. HSE06, which hadn't been chosen beforehand, did better on the same five, with 0.37 eV in a value and 0.16 eV in a change. The barrier for electrons did worse than predicting no change, with a mean error of 1.2 eV on six junctions, whose values were derived from valence offsets and gaps, or from tunnelling fits that their authors call underestimates (Kim et al., 2017 and 2019; Cho et al., 2021). Alloys and the gaps are unchecked.", "properties": {"barrier for holes": {"bar": "missed, with too few cases, an error in a change of 0.43 eV, against a bar of 0.35 and 0.73 for predicting no change, and an error in a value of 0.58 eV, against a bar of 0.17", "least_change_taken_as_resolved": "0.75 eV"}}, "failed": {"barrier for electrons": "an error in a change of 0.83 eV, against a bar of 0.13 and 0.27 for predicting no change"}}, "warnings": "An alloy is one small ordered cell, the interfaces are undoped, and the atoms don't vibrate. Whether a layer could be grown, or would relax its strain, separate or take another structure, is untested. Each bulk layer keeps a centre of inversion, so a ferroelectric is calculated unpolarised. The superlattice's free planes can polarise. In five junctions with a titanate, barring their moves in the plane changed the r²SCAN line-up by up to 0.05 eV. Relaxed in the DFT code's r²SCAN, eleven alloys' lattice constants lay from 0.1% below to 0.8% above the interpolated ones, so an alloy's strains can be out by that much. Two B cations in equal amounts are in rock-salt order, whose gap may be far from a random alloy's. The layers share an AO plane at one interface and a BO₂ plane at the other, and the barriers are the mean of the two. Those planes leave no charge even where the cations' valences differ, so any electron gas is left out.", "definitions": "The barrier for electrons is the second layer's conduction edge less the first's, and that for holes is the first's valence edge less the second's. Of the four methods, the last is the result, and the only one that the check against measurements speaks of. The substrate only sets the lattice in the plane. Strain is positive under tension, against a lattice that in an alloy is interpolated linearly between calculated ones.", "barriers_from_the_first_layer_into_the_second_eV": {"r²SCAN": {"electrons": -0.364, "holes": -0.009}, "HSE06": {"electrons": -0.329, "holes": 0.009}, "dielectric-dependent hybrid": {"electrons": -0.385, "holes": -0.07}, "that hybrid with spin–orbit coupling": {"electrons": -0.377, "holes": -0.073}}, "calculated_alignment": "between straddling and staggered, as one barrier is under 0.1 eV", "layers": [{"material": "YScO₃", "is_an_ordered_model_of_an_alloy": false, "strains_along_the_cell_vectors_in_the_plane_percent": [-0.18, -0.18], "principal_strains_in_the_plane_percent": [-0.18, -0.18], "strain_along_the_growth_percent": 0.49, "mean_bonds_A": {"Sc–O": 2.099}, "mean_B_O_B_angles_degrees": {"in the plane": 141.4, "across the plane": 137.0}, "electronic_permittivity_r2scan": 4.35, "share_of_exact_exchange": 0.23, "orbitals_of_the_edges_r2scan": {"valence": {"O 2p": 0.987, "Y 4d": 0.008}, "conduction": {"O 2p": 0.058, "Sc 3d": 0.834, "Y 4d": 0.108}}, "gap_eV": {"r²SCAN": 4.942, "HSE06": 6.198, "dielectric-dependent hybrid": 6.748, "that hybrid with spin–orbit coupling": 6.743}, "structure_before_relaxing_A": {"symbols": ["O", "O", "O", "O", "O", "O", "O", "O", "O", "O", "O", "O", "Sc", "Sc", "Sc", "Sc", "Y", "Y", "Y", "Y"], "cell": [[5.564, 0.0, 0.0], [0.0, 5.564, 0.0], [0.0, 0.0, 7.891498]], "positions": [[1.2519, 1.5301, -0.197283], [4.0339, 1.2519, 0.197283], [1.5301, 4.3121, -0.197283], [4.3121, 4.0339, 0.197283], [0.278206, 0.0, 1.972874], [2.503794, 2.782, 1.972874], [1.2519, 1.5301, 4.143032], [4.0339, 1.2519, 3.748466], [1.5301, 4.3121, 4.143032], [4.3121, 4.0339, 3.748466], [-0.278206, 0.0, 5.918623], [3.060206, 2.782, 5.918623], [0.0, 0.0, 0.0], [2.782, 2.782, 0.0], [0.0, 0.0, 3.945749], [2.782, 2.782, 3.945749], [2.782, 0.0, 1.972874], [0.0, 2.782, 1.972874], [2.782, 0.0, 5.918623], [0.0, 2.782, 5.918623]]}, "structure_after_relaxing_A": {"symbols": ["O", "O", "O", "O", "O", "O", "O", "O", "O", "O", "O", "O", "Sc", "Sc", "Sc", "Sc", "Y", "Y", "Y", "Y"], "cell": [[5.564, 0.0, 0.0], [0.0, 5.564, 0.0], [0.0, 0.0, 7.921299]], "positions": [[1.086838, 1.698444, 7.384867], [3.868838, 1.083556, 0.536432], [1.695162, 4.480444, 7.384867], [4.477162, 3.865556, 0.536432], [0.716063, 0.30776, 1.980325], [2.065937, 3.08976, 1.980325], [1.086838, 1.698444, 4.497081], [3.868838, 1.083556, 3.424218], [1.695162, 4.480444, 4.497081], [4.477162, 3.865556, 3.424218], [4.847937, -0.30776, 5.940974], [3.498063, 2.47424, 5.940974], [0.0, -0.0, 0.0], [2.782, 2.782, 0.0], [0.0, -0.0, 3.960649], [2.782, 2.782, 3.960649], [2.87588, -0.310596, 1.980325], [-0.09388, 2.471404, 1.980325], [2.68812, 0.310596, 5.940974], [0.09388, 3.092596, 5.940974]]}}, {"material": "LaAl₀.₂₅Sc₀.₇₅O₃", "is_an_ordered_model_of_an_alloy": true, "strains_along_the_cell_vectors_in_the_plane_percent": [-1.35, -1.35], "principal_strains_in_the_plane_percent": [-1.35, -1.35], "strain_along_the_growth_percent": 1.39, "mean_bonds_A": {"Al–O": 1.941, "Sc–O": 2.077}, "mean_B_O_B_angles_degrees": {"in the plane": 152.5, "across the plane": 154.2}, "electronic_permittivity_r2scan": 4.6, "share_of_exact_exchange": 0.217, "orbitals_of_the_edges_r2scan": {"valence": {"O 2p": 0.971, "La 5p": 0.009, "La 5d": 0.01, "La 4f": 0.005}, "conduction": {"O 2p": 0.038, "Sc 3d": 0.551, "La 5d": 0.154, "La 4f": 0.255}}, "gap_eV": {"r²SCAN": 4.57, "HSE06": 5.877, "dielectric-dependent hybrid": 6.293, "that hybrid with spin–orbit coupling": 6.293}, "structure_before_relaxing_A": {"symbols": ["O", "O", "O", "O", "O", "O", "O", "O", "O", "O", "O", "O", "Al", "Sc", "Sc", "Sc", "La", "La", "La", "La"], "cell": [[5.564, 0.0, 0.0], [0.0, 5.564, 0.0], [0.0, 0.0, 8.042198]], "positions": [[1.2519, 1.5301, -0.201034], [4.0339, 1.2519, 0.201034], [1.5301, 4.3121, -0.201034], [4.3121, 4.0339, 0.201034], [0.278229, 0.0, 2.01055], [2.503771, 2.782, 2.01055], [1.2519, 1.5301, 4.222133], [4.0339, 1.2519, 3.820065], [1.5301, 4.3121, 4.222133], [4.3121, 4.0339, 3.820065], [-0.278229, 0.0, 6.031649], [3.060229, 2.782, 6.031649], [0.0, 0.0, 0.0], [2.782, 2.782, 0.0], [0.0, 0.0, 4.021099], [2.782, 2.782, 4.021099], [2.782, 0.0, 2.01055], [0.0, 2.782, 2.01055], [2.782, 0.0, 6.031649], [0.0, 2.782, 6.031649]]}, "structure_after_relaxing_A": {"symbols": ["O", "O", "O", "O", "O", "O", "O", "O", "O", "O", "O", "O", "Al", "Sc", "Sc", "Sc", "La", "La", "La", "La"], "cell": [[5.564, 0.0, 0.0], [0.0, 5.564, 0.0], [0.028301, 0.018673, 8.087579]], "positions": [[1.202777, 1.50633, 7.756483], [4.093177, 1.181461, 0.333677], [1.499124, 4.401212, 7.753902], [4.389524, 4.076343, 0.331096], [0.45478, 0.098525, 1.928393], [2.33385, 2.893023, 2.009748], [1.103258, 1.7008, 4.412038], [3.888648, 1.095809, 3.661163], [1.703653, 4.486864, 4.426416], [4.489043, 3.881872, 3.675541], [5.137522, -0.079852, 6.159185], [3.258451, 2.689649, 6.077831], [0.0, -0.0, 0.0], [2.782, 2.782, 0.0], [0.014151, 0.009336, 4.043789], [2.796151, 2.791336, 4.043789], [2.833105, -0.155911, 1.969909], [-0.031983, 2.606845, 1.966574], [2.759197, 0.174584, 6.11767], [0.060285, 2.975827, 6.121004]]}}], "superlattice": {"thicknesses_A": {"LaAl₀.₂₅Sc₀.₇₅O₃": 22.2, "YScO₃": 25.7}, "atoms_held": [1, 3, 6, 8, 11, 14, 17, 20, 23, 26, 29, 31, 34, 36, 39, 42, 45, 48, 51, 53, 56, 59, 63, 66, 70, 73, 76, 79, 82, 85, 89, 92, 95, 98, 102, 105, 108, 111, 115, 118], "structure_before_relaxing_A": {"symbols": ["O", "O", "O", "O", "O", "O", "O", "O", "O", "O", "O", "O", "O", "O", "O", "O", "O", "O", "O", "O", "O", "O", "O", "O", "O", "O", "O", "O", "O", "O", "O", "O", "O", "Al", "Al", "Al", "Sc", "Sc", "Sc", "Sc", "Sc", "Sc", "Sc", "Sc", "La", "La", "La", "La", "La", "La", "La", "La", "La", "La", "La", "O", "O", "O", "O", "O", "O", "O", "O", "O", "O", "O", "O", "O", "O", "O", "O", "O", "O", "O", "O", "O", "O", "O", "O", "O", "O", "O", "O", "O", "O", "O", "O", "O", "O", "O", "O", "O", "O", "O", "Sc", "Sc", "Sc", "Sc", "Sc", "Sc", "Sc", "Sc", "Sc", "Sc", "Sc", "Sc", "Sc", "Y", "Y", "Y", "Y", "Y", "Y", "Y", "Y", "Y", "Y", "Y", "Y", "Y"], "cell": [[5.564, 0.0, 0.0], [0.0, 5.564, 0.0], [0.077828, 0.051351, 47.985064]], "positions": [[1.252304, 1.539008, 47.653968], [1.202777, 1.50633, 7.756483], [1.231078, 1.525003, 15.844062], [4.121478, 1.200134, 8.421256], [4.149779, 1.218807, 16.508835], [1.548651, 4.43389, 47.651387], [1.499124, 4.401212, 7.753902], [1.527425, 4.419885, 15.841481], [4.417825, 4.095016, 8.418675], [4.446126, 4.113689, 16.506254], [0.45478, 0.098525, 1.928393], [0.483081, 0.117198, 10.015972], [0.511382, 0.135871, 18.103551], [2.33385, 2.893023, 2.009748], [2.362151, 2.911696, 10.097327], [2.390452, 2.930369, 18.184906], [1.103258, 1.7008, 4.412038], [1.131559, 1.719473, 12.499617], [1.15986, 1.738146, 20.587196], [3.888648, 1.095809, 3.661163], [3.916949, 1.114482, 11.748742], [3.94525, 1.133155, 19.836321], [1.703653, 4.486864, 4.426416], [1.731954, 4.505537, 12.513995], [1.760255, 4.52421, 20.601574], [4.489043, 3.881872, 3.675541], [4.517344, 3.900545, 11.76312], [4.545645, 3.919218, 19.850699], [5.137522, 5.484148, 6.159185], [5.165823, 5.502821, 14.246764], [3.258451, 2.689649, 6.077831], [3.286752, 2.708322, 14.16541], [3.315053, 2.726995, 22.252989], [-0.0, 0.0, 0.0], [0.028301, 0.018673, 8.087579], [0.056602, 0.037346, 16.175158], [2.810301, 2.800673, 8.087579], [2.838602, 2.819346, 16.175158], [0.014151, 0.009336, 4.043789], [0.042452, 0.028009, 12.131368], [0.070753, 0.046682, 20.218947], [2.796151, 2.791336, 4.043789], [2.824452, 2.810009, 12.131368], [2.852753, 2.828682, 20.218947], [2.833105, 5.408089, 1.969909], [2.861406, 5.426762, 10.057488], [2.889707, 5.445435, 18.145067], [5.532017, 2.606845, 1.966574], [5.560318, 2.625518, 10.054153], [5.588619, 2.644191, 18.141732], [2.759197, 0.174584, 6.11767], [2.787498, 0.193257, 14.205249], [0.060285, 2.975827, 6.121004], [0.088586, 2.9945, 14.208583], [0.116887, 3.013173, 22.296162], [1.164666, 1.749795, 23.684735], [1.164666, 1.749795, 31.606034], [1.164666, 1.749795, 39.527333], [3.946666, 1.134907, 24.757599], [3.946666, 1.134907, 32.678898], [3.946666, 1.134907, 40.600197], [3.868838, 1.083556, 0.536432], [1.77299, 4.531795, 23.684735], [1.77299, 4.531795, 31.606034], [1.77299, 4.531795, 39.527333], [4.55499, 3.916907, 24.757599], [4.55499, 3.916907, 32.678898], [4.55499, 3.916907, 40.600197], [4.477162, 3.865556, 0.536432], [0.793891, 0.359111, 26.201492], [0.793891, 0.359111, 34.122791], [0.793891, 0.359111, 42.04409], [2.143765, 3.141111, 26.201492], [2.143765, 3.141111, 34.122791], [2.143765, 3.141111, 42.04409], [1.164666, 1.749795, 28.718248], [1.164666, 1.749795, 36.639547], [1.164666, 1.749795, 44.560846], [3.946666, 1.134907, 27.645385], [3.946666, 1.134907, 35.566684], [3.946666, 1.134907, 43.487983], [1.77299, 4.531795, 28.718248], [1.77299, 4.531795, 36.639547], [1.77299, 4.531795, 44.560846], [4.55499, 3.916907, 27.645385], [4.55499, 3.916907, 35.566684], [4.55499, 3.916907, 43.487983], [4.925765, 5.307591, 22.240842], [4.925765, 5.307591, 30.162141], [4.925765, 5.307591, 38.08344], [4.925765, 5.307591, 46.004739], [3.575891, 2.525591, 30.162141], [3.575891, 2.525591, 38.08344], [3.575891, 2.525591, 46.004739], [0.077828, 0.051351, 24.221167], [0.077828, 0.051351, 32.142466], [0.077828, 0.051351, 40.063765], [2.859828, 2.833351, 24.221167], [2.859828, 2.833351, 32.142466], [2.859828, 2.833351, 40.063765], [2.782, 2.782, 0.0], [0.077828, 0.051351, 28.181816], [0.077828, 0.051351, 36.103115], [0.077828, 0.051351, 44.024414], [2.859828, 2.833351, 28.181816], [2.859828, 2.833351, 36.103115], [2.859828, 2.833351, 44.024414], [2.953708, 5.304755, 26.201492], [2.953708, 5.304755, 34.122791], [2.953708, 5.304755, 42.04409], [5.547948, 2.522755, 26.201492], [5.547948, 2.522755, 34.122791], [5.547948, 2.522755, 42.04409], [2.765948, 0.361947, 22.240842], [2.765948, 0.361947, 30.162141], [2.765948, 0.361947, 38.08344], [2.765948, 0.361947, 46.004739], [0.171708, 3.143947, 30.162141], [0.171708, 3.143947, 38.08344], [0.171708, 3.143947, 46.004739]]}, "structure_after_relaxing_A": {"symbols": ["O", "O", "O", "O", "O", "O", "O", "O", "O", "O", "O", "O", "O", "O", "O", "O", "O", "O", "O", "O", "O", "O", "O", "O", "O", "O", "O", "O", "O", "O", "O", "O", "O", "Al", "Al", "Al", "Sc", "Sc", "Sc", "Sc", "Sc", "Sc", "Sc", "Sc", "La", "La", "La", "La", "La", "La", "La", "La", "La", "La", "La", "O", "O", "O", "O", "O", "O", "O", "O", "O", "O", "O", "O", "O", "O", "O", "O", "O", "O", "O", "O", "O", "O", "O", "O", "O", "O", "O", "O", "O", "O", "O", "O", "O", "O", "O", "O", "O", "O", "O", "Sc", "Sc", "Sc", "Sc", "Sc", "Sc", "Sc", "Sc", "Sc", "Sc", "Sc", "Sc", "Sc", "Y", "Y", "Y", "Y", "Y", "Y", "Y", "Y", "Y", "Y", "Y", "Y", "Y"], "cell": [[5.564, 0.0, 0.0], [0.0, 5.564, 0.0], [0.077828, 0.051351, 47.985064]], "positions": [[1.172731, 1.615631, 47.535915], [1.202777, 1.50633, 7.756483], [1.235149, 1.521963, 15.842484], [4.121478, 1.200134, 8.421256], [4.149721, 1.221222, 16.494135], [1.618411, 4.509709, 47.537938], [1.499124, 4.401212, 7.753902], [1.522103, 4.413748, 15.830791], [4.417825, 4.095016, 8.418675], [4.44104, 4.116628, 16.490475], [0.461511, 0.104234, 1.878157], [0.483081, 0.117198, 10.015972], [0.518903, 0.130553, 18.087563], [2.332762, 2.884256, 1.965379], [2.362151, 2.911696, 10.097327], [2.381385, 2.955252, 18.188399], [1.10832, 1.680795, 4.402239], [1.131559, 1.719473, 12.499617], [1.229388, 1.687669, 20.607931], [3.88954, 1.081051, 3.650689], [3.916949, 1.114482, 11.748742], [3.976366, 1.166437, 19.763881], [1.697165, 4.467736, 4.416345], [1.731954, 4.505537, 12.513995], [1.786844, 4.551318, 20.677638], [4.487181, 3.869217, 3.658055], [4.517344, 3.900545, 11.76312], [4.571453, 3.911793, 19.795088], [5.136598, 5.477761, 6.149567], [5.165823, 5.502821, 14.246764], [3.256665, 2.683672, 6.06769], [3.286752, 2.708322, 14.16541], [3.399919, 2.55829, 22.239234], [-0.036028, 0.000811, -0.058204], [0.028301, 0.018673, 8.087579], [0.056653, 0.03464, 16.164751], [2.810301, 2.800673, 8.087579], [2.836948, 2.823627, 16.173651], [0.012351, -0.007301, 4.030383], [0.042452, 0.028009, 12.131368], [0.055725, 0.053124, 20.198713], [2.796157, 2.776488, 4.023021], [2.824452, 2.810009, 12.131368], [2.880729, 2.855684, 20.229939], [2.832431, 5.375448, 1.960337], [2.861406, 5.426762, 10.057488], [2.890302, 5.455153, 18.131562], [5.531816, 2.562956, 1.950395], [5.560318, 2.625518, 10.054153], [5.590162, 2.638697, 18.104189], [2.756674, 0.168038, 6.108107], [2.787498, 0.193257, 14.205249], [0.061207, 2.966353, 6.112186], [0.088586, 2.9945, 14.208583], [0.136366, 3.068918, 22.20603], [1.229356, 1.691966, 23.745786], [1.164666, 1.749795, 31.606034], [1.170672, 1.749228, 39.525507], [4.013247, 1.17434, 24.798253], [3.946666, 1.134907, 32.678898], [3.955618, 1.155324, 40.625587], [4.001488, 1.086968, 0.332342], [1.825819, 4.557381, 23.710396], [1.77299, 4.531795, 31.606034], [1.766148, 4.533809, 39.527785], [4.568263, 3.919987, 24.759469], [4.55499, 3.916907, 32.678898], [4.540903, 3.937479, 40.632896], [4.48, 3.974644, 0.323394], [0.806503, 0.351578, 26.230328], [0.793891, 0.359111, 34.122791], [0.800415, 0.377741, 42.073425], [2.136259, 3.151695, 26.218235], [2.143765, 3.141111, 34.122791], [2.126234, 3.159089, 42.060544], [1.154659, 1.754082, 28.721833], [1.164666, 1.749795, 36.639547], [1.143871, 1.778294, 44.612108], [3.941149, 1.136631, 27.660387], [3.946666, 1.134907, 35.566684], [3.949213, 1.153981, 43.51278], [1.760159, 4.526291, 28.742365], [1.77299, 4.531795, 36.639547], [1.778356, 4.551931, 44.616817], [4.540278, 3.925349, 27.646432], [4.55499, 3.916907, 35.566684], [4.540907, 3.94319, 43.534842], [4.956836, 5.458244, 22.232724], [4.919946, 5.30644, 30.16995], [4.925765, 5.307591, 38.08344], [4.99333, 5.374081, 46.086302], [3.5744, 2.526691, 30.16657], [3.575891, 2.525591, 38.08344], [3.530621, 2.551811, 45.991424], [0.108269, 0.037461, 24.255384], [0.077828, 0.051351, 32.142466], [0.08238, 0.060557, 40.081077], [2.853363, 2.828249, 24.264239], [2.859828, 2.833351, 32.142466], [2.852892, 2.842212, 40.07502], [2.806836, 2.796009, -0.064041], [0.076281, 0.048531, 28.19614], [0.077828, 0.051351, 36.103115], [0.086659, 0.07081, 44.071363], [2.852182, 2.839896, 28.193505], [2.859828, 2.833351, 36.103115], [2.828456, 2.840227, 44.034264], [2.967212, 5.315254, 26.1963], [2.953708, 5.304755, 34.122791], [2.966048, 5.319264, 42.070075], [5.539516, 2.512241, 26.228852], [5.547948, 2.522755, 34.122791], [5.524173, 2.535845, 42.082015], [2.762737, 0.351982, 22.190329], [2.765675, 0.363628, 30.166793], [2.765948, 0.361947, 38.08344], [2.768027, 0.3491, 46.077948], [0.170687, 3.145391, 30.172391], [0.171708, 3.143947, 38.08344], [0.140259, 3.1552, 46.086923]]}}, "run_times": ["r²SCAN relaxation of a strained layer in the DFT code, 4 runs (20 atoms): 44 to 59 s each on 16 vCPUs (Intel Xeon).", "r²SCAN bands and permittivity of a strained layer in the DFT code, 2 runs (20 atoms): 58 to 173 s each on 16 vCPUs (AMD EPYC, Intel Xeon).", "r²SCAN, HSE06, dielectric-dependent hybrid and spin–orbit levels of a strained layer in the DFT code, 2 runs (20 atoms): 215 to 250 s each on 16 vCPUs (Intel Xeon).", "r²SCAN relaxation of the superlattice (120 atoms): 161 s on 16 vCPUs (AMD EPYC)."]}